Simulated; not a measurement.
{"formula": "CsLaS2", "space_group": "R-3m", "property": "large polarons", "method": {"name": "r²SCAN+rVV10, by Fröhlich's model and Feynman's solution of it, from the band masses, the Born charges and the vibrations at Γ, with the response to a field in r²SCAN", "program": "dft", "known_error": "In our tests on six simple semiconductors and halides, the electrons' coupling lay within 20% of the value that follows from measurements in five (listed by Devreese, arXiv:cond-mat/0004497) and was half of it in CuCl (whose measured phonon we took from memory), and holes, edges of d or f bands and compounds of Pb, Bi or Po weren't tested."}, "notes": ["Masses are in electron masses, at the polar phonons' energy from each band edge, and α is the Fröhlich coupling. The model leaves out short-range forces, which can trap a carrier whatever its α.", "Here k is in the reciprocal vectors of the cell that is given.", "The remaining notes are on the crystal's structure and ground state.", "The gap in r²SCAN+rVV10 is typically 20 to 30% too narrow, by our tests."], "values": {"electron_frohlich_coupling": 2.26, "electron_polaron_binding_meV": 75, "electron_polaron_mass_m_e": 0.93, "hole_frohlich_coupling": null, "hole_polaron_binding_meV": null, "hole_polaron_mass_m_e": null, "mean_longitudinal_polar_phonon_meV": 32}, "structure": {"cell": {"a": 4.31, "c": 24.087}, "sites": [["Cs", "3a", 0, 0, 0], ["La", "3b", 0, 0, 0.5], ["S", "6c", 0, 0, 0.2298]], "relaxed_in": "r²SCAN+rVV10", "starting_structure": "a calculated one from the Materials Project"}, "ground_state": {"method": "r²SCAN+rVV10", "program": "dft", "energy_above_hull_meV_per_atom": 0, "magnetic_order": "none"}, "notes_on_the_results": {"notes": ["ε∞ is 4.44 and ε₀ is 11.9, and 1/ε∞ − 1/ε₀, as a mean over directions, is 0.140. The longitudinal polar modes that screen most lie at about 34 meV.", "Electrons, at the zone-boundary point k = (0, 0.5, 1): the conductivity mass is 0.57, and α uses ⟨√m⟩² = 0.61. Summed over the polar modes, α is 2.26, and with a mean phonon of 32 meV the length √(ħ/2mω) is 13.9 Å. The polaron is bound by 75.2 meV, and its mass is 0.93. By direction and band, the masses run from about 0.41 to 1.4 or more, so one mass stands for them only roughly.", "Holes, at Γ: the conductivity mass is 1.2, and α uses ⟨√m⟩² = 1.3, over 2 bands. Summed over the polar modes, α is 3.26, and with a mean phonon of 32 meV the length √(ħ/2mω) is 9.7 Å. The polaron is bound by 109 meV, and its mass is 2.9. With the band's anisotropy, the coupling is taken to add to the polaron's mass as α = 3.70 would in a round band. The bands' mixing, which is left out, would make the polaron heavier. By direction and band, the masses run from about 0.37 to 4.0 or more, so one mass stands for them only roughly. None of these numbers for the holes counts as a value, since in r²SCAN+rVV10 another valley at a point near k = (0.26, 0, 0.99), or a flat stretch of the band, lies within 0.05 eV of their edge, and the model leaves that out."]}, "run_times": {"this_property": ["r²SCAN+rVV10 finite-difference Γ-point phonons with their ground state (4 atoms, 196 k-points): 12 s on 16 vCPUs (AMD EPYC).", "r²SCAN DFPT permittivity and Born charges with their ground state (4 atoms, 196 k-points, further k-points of its own for the field's response): 15 s on 4 vCPUs (AMD EPYC).", "r²SCAN+rVV10 single point with band energies, 3 runs (4 atoms, 81 k-points): from 6 s (bands at 15 k-points) to 9 s (bands at 98 k-points) on 4 vCPUs (AMD EPYC), summing to 22 s.", "Together these used 5.7 vCPU-minutes."]}}